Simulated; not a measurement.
{"formula": "Ba2CoB6O12", "space_group": "R-3", "property": "electronic permittivity and Born charges", "method": {"name": "HSE06 perturbation theory, with the ions held, on the structure from r²SCAN+U (U = 2.3 eV on Co), in its magnetic order and averaged over that order's domains", "program": "dft", "known_error": "In our tests of HSE06 on 15 magnetic insulators, beside four in which it gave no value or didn't finish, the electronic permittivity was typically 6% from the measured one, and no crystal's mean error was much over 10%, except in two compounds of Eu, whose values were 20 and 51% too high."}, "notes": ["The indices and the reflectance, at normal incidence, hold well below the gap and above the vibrations, and the polarisability is by Clausius and Mossotti's relation. A single permittivity is a mean over directions, and the single index and the reflectance follow from the mean electronic permittivity. The principal indices are listed lowest first, and the birefringence is their spread.", "Tensors have x along a and y in the plane of a and b, and a Born tensor is that of the atom at its site's listed position, with a row for each direction of the field. An element's sites are numbered in the structure's order.", "The structure's stability wasn't tested in HSE06.", "The remaining notes are on the crystal's structure and ground state.", "In our tests on oxides, the gap in r²SCAN with a U missed measured ones by 0.5 eV on average, and was about as often too wide as too narrow.", "r²SCAN+U can choose the wrong magnetic order, or give one to a crystal that really has none."], "caution": "The crystal's structure or ground state is in some doubt; see the notes after the results.", "structure": {"cell": {"a": 7.083, "c": 16.632}, "sites": [["Ba", "6c", 0, 0, 0.2105], ["Co", "3a", 0, 0, 0], ["B", "18f", 0.0551, 0.2238, 0.5888], ["O", "18f", 0.0031, 0.7644, 0.0802], ["O", "18f", 0.0522, 0.2149, 0.4107]], "relaxed_in": "r²SCAN+U (U = 2.3 eV on Co)", "starting_structure": "a measured one from the Crystallography Open Database"}, "values": {"electronic_permittivity": 2.87, "refractive_index": 1.69, "principal_refractive_indices": [1.618, 1.731, 1.731], "birefringence": 0.113, "reflectance_below_the_gap": 0.066, "electronic_polarisability_Å3_per_formula_unit": 22.1, "electronic_permittivity_tensor": [[3.0, 0, 0], [0, 3.0, 0], [0, 0, 2.62]], "born_charges_e": [{"site": "Ba", "mean": 2.72, "tensor": [[2.77, -0.02, 0], [0.02, 2.77, 0], [0, 0, 2.63]]}, {"site": "Co", "mean": 2.34, "tensor": [[2.34, -0.2, 0], [0.2, 2.34, 0], [0, 0, 2.34]]}, {"site": "B", "mean": 2.16, "tensor": [[2.47, -0.19, 0.01], [-0.36, 3.1, -0.03], [-0.02, 0.04, 0.9]]}, {"site": "O1", "mean": -1.81, "tensor": [[-2.38, 0.38, 0.04], [0.37, -1.67, 0.09], [-0.02, 0.12, -1.37]]}, {"site": "O2", "mean": -1.65, "tensor": [[-2.55, -0.45, -0.01], [-0.36, -1.6, -0.05], [-0.01, -0.04, -0.79]]}]}, "ground_state": {"method": "r²SCAN+U", "program": "dft", "energy_above_hull_meV_per_atom": 6, "magnetic_order": "ferromagnetic", "kind_of_order_is_decided_in_this_method": false}, "notes_on_the_results": {"notes": ["The remaining notes are on the crystal's structure and ground state.", "The magnetic order is undecided, since the lowest states are too close to rank with confidence."]}, "run_times": {"this_property": ["HSE06 single point (21 atoms, 12 k-points, spin-polarised): 3.0 min on 16 vCPUs (AMD EPYC).", "HSE06 DFPT permittivity and Born charges with their ground state (21 atoms, 12 k-points, spin-polarised): 9.9 min on 16 vCPUs (AMD EPYC).", "Together these used 3.5 vCPU-hours."]}}